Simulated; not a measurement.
{"formula": "(N2H5)(H2PO4)", "space_group": "P2_12_12_1", "property": "Bader charges", "method": {"name": "r²SCAN+rVV10, with Bader's analysis of the density", "program": "our DFT code", "known_error": "In our tests on over 100 crystals, our DFT code's and VASP's mean charges of an element differed by 0.01 e in the median, and by about 0.3 e at most, in perchlorates, where our DFT code's match a calculation with all the electrons."}, "notes": ["Sites are numbered by element in the order of the structure's list, and are given only where an element's atoms differ by 0.05 e or more.", "A Bader charge is not an oxidation state: in a salt it's usually smaller, and in an alloy it also counts how the atoms share the space.", "Our own script averages the atoms' charges, and gives any maximum of the density on a bond between two like atoms of a non-metal or metalloid to those atoms.", "The remaining notes are on the crystal's structure and ground state.", "In a crystal of molecules, the gap in r²SCAN+rVV10 was typically 35 to 45% narrower than by G₀W₀ in our tests."], "values": {"mean_charges_e": {"P": 3.87, "O": -1.51, "N": -0.81, "H": 0.54}, "charges_of_unlike_sites_e": {"N1": -0.85, "N2": -0.77, "H1": 0.67, "H2": 0.46, "H3": 0.52, "H4": 0.5, "H5": 0.45, "H6": 0.52, "H7": 0.67}, "mean_basin_volumes_Å3": {"P": 2.9, "O": 16.9, "N": 13.2, "H": 2.2}}, "structure": {"cell": {"a": 5.577, "b": 7.738, "c": 10.419}, "sites": [["P", "4a", 0.0927, 0.1845, 0.1512], ["O", "4a", 0.1378, 0.0761, 0.2758], ["O", "4a", 0.1904, 0.6885, 0.3598], ["O", "4a", 0.1897, 0.3653, 0.1732], ["O", "4a", 0.2017, 0.0962, 0.0349], ["N", "4a", 0.0488, 0.6503, 0.9068], ["N", "4a", 0.0943, 0.3058, 0.5953], ["H", "4a", 0.0054, 0.9871, 0.2962], ["H", "4a", 0.02, 0.9077, 0.917], ["H", "4a", 0.0635, 0.0468, 0.5722], ["H", "4a", 0.1375, 0.6304, 0.8204], ["H", "4a", 0.1637, 0.3159, 0.6856], ["H", "4a", 0.1798, 0.6631, 0.9798], ["H", "4a", 0.2452, 0.7739, 0.429]], "relaxed_in": "r²SCAN+rVV10", "starting_structure": "a measured one from the Crystallography Open Database"}, "ground_state": {"method": "r²SCAN+rVV10", "program": "our DFT code", "energy_above_hull_meV_per_atom": 106, "magnetic_order": "none"}, "run_times": {"this_property": ["Our DFT code, r²SCAN+rVV10 single point with Bader charges (56 atoms, 90 k-points): 38 s on 16 vCPUs (Intel Xeon)."]}}